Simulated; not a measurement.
{"material": "amorphous Zr₀.₉Mg₀.₁O₁.₉ on GaN", "family": "amorphous insulators on GaN and silicon carbide", "design": {"channel": "GaN", "host": "Zr", "guest": "Mg", "share": 0.1, "nitrogen": 0}, "what": "one periodic stack of amorphous Zr₀.₉Mg₀.₁O₁.₉ and GaN(0001), with two interfaces", "formula": "Ga120Mg4Zr33H18N120O79", "method": "Quenched from the melt with the learned potential PET-MAD, and partly relaxed in r²SCAN with the channel's inner planes held. The barriers use this stack's line-up, HSE06 edges for the channel, and dielectric-dependent PBE0 edges for the vibrating glass. The channel is two mirrored halves, whose backs are capped with hydrogen and face each other across a gap.", "check_against_measurements": {"summary": "Barriers for holes were compared with 18 photoemission values from three groups, mostly of simple oxides on GaN. A change of insulator within one group's values was 0.63 eV off, against 1.03 eV for predicting no change, but among the metal oxides alone it was hardly better than predicting no change. Barriers for electrons failed the same check (1.6 eV off, no better than no change), and oxynitrides, the interface's own dipole and the other properties are unchecked.", "properties": {"barrier for holes": {"bar": "missed, with an error in a change of 0.63 eV, where 0.5 was allowed and predicting no change gives 1.03", "least_change_taken_as_resolved": "0.65 eV"}}, "failed": {"barrier for electrons": "an error in a change of 1.63 eV, against a bar of 0.50 and 1.60 for predicting no change"}}, "known_limit": "Against 12 measured cases on GaN and SiC, ten of this method's conduction edges were within about 0.8 eV, as often high as low. MgO's was about 3 eV too low, and that of an oxide of Al and Ti 1.5 eV too high. So a change in the barrier for electrons between insulators was no better than predicting none.", "caveats": ["By our own rule, a cell is partly crystallised if its cations' strongest Bragg peak is over half a perfect crystal's. Glassy ones have 0.15 to 0.4 of it, and some lie between.", "The hybrid's gaps of these glasses can miss those of real films by about 2 eV either way. Silica's is 9.9 eV against a measured 8.9 (Afanas'ev and Stesmans, 2000), and MgO's barriers on GaN are 2.3 eV for holes and 0.1 for electrons, against a measured 1.2 and 2.8 (Supardan and colleagues, 2019)."], "against_photoemission": "This very pair wasn't compared. In the check's ZrO₂ on GaN, the insulator's conduction edge over the channel's valence edge is 0.32 eV below one group's measured value, and the barrier for holes is 0.75 eV above one group's measured value. This design may miss by another amount.", "quench_ps": 13.8, "partly_crystallised": false, "strongest_bragg_peak_of_the_cations": 0.25, "barriers_ev": {"electrons": 1.228, "holes": 1.138}, "r2scan_gap_at_one_k_point_ev": 2.351, "largest_force_left_ev_angstrom": 0.045, "structure_from_learned_potential": {"lattice_angstrom": [[9.567, 5.524, 0.0], [-9.567, 5.524, 0.0], [0.0, 0.0, 44.791]], "sites_fractional": [["Ga", 0.9983, 0.5037, 0.6251], ["Ga", 0.1659, 0.8383, 0.6251], ["Ga", 0.9961, 0.0013, 0.6277], ["Ga", 0.1659, 0.3389, 0.6259], ["Ga", 0.3338, 0.6708, 0.6262], ["Ga", 0.3293, 0.1702, 0.6269], ["Ga", 0.4945, 0.5014, 0.6249], ["Ga", 0.6639, 0.8354, 0.6273], ["Ga", 0.4972, 0.0047, 0.6261], ["Ga", 0.6615, 0.338, 0.6258], ["Ga", 0.8345, 0.6712, 0.6271], ["Ga", 0.8282, 0.1669, 0.6258], ["N", 0.1661, 0.6697, 0.6121], ["N", 0.3319, 0.0053, 0.6118], ["N", 0.1628, 0.1692, 0.6127], ["N", 0.3302, 0.5036, 0.611], ["N", 0.4997, 0.8381, 0.6125], ["N", 0.4955, 0.334, 0.6117], ["N", 0.6656, 0.6692, 0.6131], ["N", 0.8303, 0.0013, 0.6125], ["N", 0.6635, 0.1716, 0.6118], ["N", 0.8302, 0.5034, 0.612], ["N", 0.9983, 0.8375, 0.6119], ["N", 0.9964, 0.3346, 0.6124], ["Ga", 0.1671, 0.6672, 0.5684], ["Ga", 0.3334, 0.001, 0.5684], ["Ga", 0.1661, 0.1666, 0.5689], ["Ga", 0.3327, 0.5003, 0.568], ["Ga", 0.5002, 0.8339, 0.5687], ["Ga", 0.4992, 0.3328, 0.5683], ["Ga", 0.667, 0.6674, 0.5689], ["Ga", 0.8332, 0.9999, 0.5688], ["Ga", 0.6661, 0.1672, 0.5684], ["Ga", 0.8327, 0.5006, 0.5684], ["Ga", 0.9997, 0.8341, 0.5685], ["Ga", 0.9997, 0.3333, 0.5685], ["N", 0.0, 0.5, 0.5541], ["N", 0.1667, 0.8333, 0.5541], ["N", 0.0, 0.0, 0.5541], ["N", 0.1667, 0.3333, 0.5541], ["N", 0.3333, 0.6667, 0.5541], ["N", 0.3333, 0.1667, 0.5541], ["N", 0.5, 0.5, 0.5541], ["N", 0.6667, 0.8333, 0.5541], ["N", 0.5, 0.0, 0.5541], ["N", 0.6667, 0.3333, 0.5541], ["N", 0.8333, 0.6667, 0.5541], ["N", 0.8333, 0.1667, 0.5541], ["Ga", 0.0, 0.5, 0.5104], ["Ga", 0.1667, 0.8333, 0.5104], ["Ga", 0.0, 0.0, 0.5104], ["Ga", 0.1667, 0.3333, 0.5104], ["Ga", 0.3333, 0.6667, 0.5104], ["Ga", 0.3333, 0.1667, 0.5104], ["Ga", 0.5, 0.5, 0.5104], ["Ga", 0.6667, 0.8333, 0.5104], ["Ga", 0.5, 0.0, 0.5104], ["Ga", 0.6667, 0.3333, 0.5104], ["Ga", 0.8333, 0.6667, 0.5104], ["Ga", 0.8333, 0.1667, 0.5104], ["N", 0.1667, 0.6667, 0.4962], ["N", 0.3333, 1.0, 0.4962], ["N", 0.1667, 0.1667, 0.4962], ["N", 0.3333, 0.5, 0.4962], ["N", 0.5, 0.8333, 0.4962], ["N", 0.5, 0.3333, 0.4962], ["N", 0.6667, 0.6667, 0.4962], ["N", 0.8333, 1.0, 0.4962], ["N", 0.6667, 0.1667, 0.4962], ["N", 0.8333, 0.5, 0.4962], ["N", 0.0, 0.8333, 0.4962], ["N", 1.0, 0.3333, 0.4962], ["Ga", 0.1667, 0.6667, 0.4525], ["Ga", 0.3333, 1.0, 0.4525], ["Ga", 0.1667, 0.1667, 0.4525], ["Ga", 0.3333, 0.5, 0.4525], ["Ga", 0.5, 0.8333, 0.4525], ["Ga", 0.5, 0.3333, 0.4525], ["Ga", 0.6667, 0.6667, 0.4525], ["Ga", 0.8333, 1.0, 0.4525], ["Ga", 0.6667, 0.1667, 0.4525], ["Ga", 0.8333, 0.5, 0.4525], ["Ga", 0.0, 0.8333, 0.4525], ["Ga", 1.0, 0.3333, 0.4525], ["N", 0.0, 0.5, 0.4382], ["N", 0.1667, 0.8333, 0.4382], ["N", 0.0, 0.0, 0.4382], ["N", 0.1667, 0.3333, 0.4382], ["N", 0.3333, 0.6667, 0.4382], ["N", 0.3333, 0.1667, 0.4382], ["N", 0.5, 0.5, 0.4382], ["N", 0.6667, 0.8333, 0.4382], ["N", 0.5, 0.0, 0.4382], ["N", 0.6667, 0.3333, 0.4382], ["N", 0.8333, 0.6667, 0.4382], ["N", 0.8333, 0.1667, 0.4382], ["Ga", 0.0, 0.5, 0.3945], ["Ga", 0.1667, 0.8333, 0.3945], ["Ga", 0.0, 0.0, 0.3945], ["Ga", 0.1667, 0.3333, 0.3945], ["Ga", 0.3333, 0.6667, 0.3945], ["Ga", 0.3333, 0.1667, 0.3945], ["Ga", 0.5, 0.5, 0.3945], ["Ga", 0.6667, 0.8333, 0.3945], ["Ga", 0.5, 0.0, 0.3945], ["Ga", 0.6667, 0.3333, 0.3945], ["Ga", 0.8333, 0.6667, 0.3945], ["Ga", 0.8333, 0.1667, 0.3945], ["N", 0.1667, 0.6667, 0.3802], ["N", 0.3333, 1.0, 0.3802], ["N", 0.1667, 0.1667, 0.3802], ["N", 0.3333, 0.5, 0.3802], ["N", 0.5, 0.8333, 0.3802], ["N", 0.5, 0.3333, 0.3802], ["N", 0.6667, 0.6667, 0.3802], ["N", 0.8333, 1.0, 0.3802], ["N", 0.6667, 0.1667, 0.3802], ["N", 0.8333, 0.5, 0.3802], ["N", 0.0, 0.8333, 0.3802], ["N", 1.0, 0.3333, 0.3802], ["H", 0.3333, 1.0, 0.3574], ["H", 0.1667, 0.1667, 0.3574], ["H", 0.3333, 0.5, 0.3574], ["H", 0.5, 0.8333, 0.3574], ["H", 0.6667, 0.6667, 0.3574], ["H", 0.6667, 0.1667, 0.3574], ["H", 0.8333, 0.5, 0.3574], ["H", 0.0, 0.8333, 0.3574], ["H", 1.0, 0.3333, 0.3574], ["Ga", 0.0022, 0.4962, 0.0003], ["Ga", 0.1694, 0.8316, 0.9985], ["Ga", 0.0029, 0.9997, 0.999], ["Ga", 0.1667, 0.3317, 0.9999], ["Ga", 0.3359, 0.6629, 0.0013], ["Ga", 0.3354, 0.1642, 0.9984], ["Ga", 0.5069, 0.499, 0.0037], ["Ga", 0.6706, 0.8337, 0.9992], ["Ga", 0.5005, 0.9977, 0.0009], ["Ga", 0.6703, 0.3359, 0.0006], ["Ga", 0.8379, 0.6686, 0.9999], ["Ga", 0.8361, 0.1662, 0.9988], ["N", 0.1686, 0.6648, 0.0136], ["N", 0.3348, 0.998, 0.0141], ["N", 0.1686, 0.1662, 0.0134], ["N", 0.3343, 0.4961, 0.0152], ["N", 0.5029, 0.8318, 0.0144], ["N", 0.5011, 0.3269, 0.015], ["N", 0.6729, 0.6706, 0.0148], ["N", 0.8369, 0.0007, 0.0135], ["N", 0.6695, 0.1664, 0.0136], ["N", 0.8369, 0.5006, 0.0147], ["N", 0.0044, 0.8353, 0.0139], ["N", 0.0006, 0.3297, 0.0145], ["Ga", 0.1667, 0.6669, 0.0576], ["Ga", 0.3333, 0.9998, 0.0575], ["Ga", 0.167, 0.1666, 0.0573], ["Ga", 0.3327, 0.4991, 0.0584], ["Ga", 0.5008, 0.8333, 0.0579], ["Ga", 0.4998, 0.3312, 0.0582], ["Ga", 0.6685, 0.6683, 0.0582], ["Ga", 0.8342, 0.0004, 0.0574], ["Ga", 0.6675, 0.1668, 0.0576], ["Ga", 0.8338, 0.5002, 0.058], ["Ga", 0.0009, 0.8339, 0.0575], ["Ga", 0.9999, 0.3326, 0.0579], ["N", 0.0, 0.5, 0.0723], ["N", 0.1667, 0.8333, 0.0723], ["N", 0.0, 0.0, 0.0723], ["N", 0.1667, 0.3333, 0.0723], ["N", 0.3333, 0.6667, 0.0723], ["N", 0.3333, 0.1667, 0.0723], ["N", 0.5, 0.5, 0.0723], ["N", 0.6667, 0.8333, 0.0723], ["N", 0.5, 0.0, 0.0723], ["N", 0.6667, 0.3333, 0.0723], ["N", 0.8333, 0.6667, 0.0723], ["N", 0.8333, 0.1667, 0.0723], ["Ga", 0.0, 0.5, 0.116], ["Ga", 0.1667, 0.8333, 0.116], ["Ga", 0.0, 0.0, 0.116], ["Ga", 0.1667, 0.3333, 0.116], ["Ga", 0.3333, 0.6667, 0.116], ["Ga", 0.3333, 0.1667, 0.116], ["Ga", 0.5, 0.5, 0.116], ["Ga", 0.6667, 0.8333, 0.116], ["Ga", 0.5, 0.0, 0.116], ["Ga", 0.6667, 0.3333, 0.116], ["Ga", 0.8333, 0.6667, 0.116], ["Ga", 0.8333, 0.1667, 0.116], ["N", 0.1667, 0.6667, 0.1303], ["N", 0.3333, 1.0, 0.1303], ["N", 0.1667, 0.1667, 0.1303], ["N", 0.3333, 0.5, 0.1303], ["N", 0.5, 0.8333, 0.1303], ["N", 0.5, 0.3333, 0.1303], ["N", 0.6667, 0.6667, 0.1303], ["N", 0.8333, 1.0, 0.1303], ["N", 0.6667, 0.1667, 0.1303], ["N", 0.8333, 0.5, 0.1303], ["N", 0.0, 0.8333, 0.1303], ["N", 1.0, 0.3333, 0.1303], ["Ga", 0.1667, 0.6667, 0.174], ["Ga", 0.3333, 1.0, 0.174], ["Ga", 0.1667, 0.1667, 0.174], ["Ga", 0.3333, 0.5, 0.174], ["Ga", 0.5, 0.8333, 0.174], ["Ga", 0.5, 0.3333, 0.174], ["Ga", 0.6667, 0.6667, 0.174], ["Ga", 0.8333, 1.0, 0.174], ["Ga", 0.6667, 0.1667, 0.174], ["Ga", 0.8333, 0.5, 0.174], ["Ga", 0.0, 0.8333, 0.174], ["Ga", 1.0, 0.3333, 0.174], ["N", 0.0, 0.5, 0.1882], ["N", 0.1667, 0.8333, 0.1882], ["N", 0.0, 0.0, 0.1882], ["N", 0.1667, 0.3333, 0.1882], ["N", 0.3333, 0.6667, 0.1882], ["N", 0.3333, 0.1667, 0.1882], ["N", 0.5, 0.5, 0.1882], ["N", 0.6667, 0.8333, 0.1882], ["N", 0.5, 0.0, 0.1882], ["N", 0.6667, 0.3333, 0.1882], ["N", 0.8333, 0.6667, 0.1882], ["N", 0.8333, 0.1667, 0.1882], ["Ga", 0.0, 0.5, 0.2319], ["Ga", 0.1667, 0.8333, 0.2319], ["Ga", 0.0, 0.0, 0.2319], ["Ga", 0.1667, 0.3333, 0.2319], ["Ga", 0.3333, 0.6667, 0.2319], ["Ga", 0.3333, 0.1667, 0.2319], ["Ga", 0.5, 0.5, 0.2319], ["Ga", 0.6667, 0.8333, 0.2319], ["Ga", 0.5, 0.0, 0.2319], ["Ga", 0.6667, 0.3333, 0.2319], ["Ga", 0.8333, 0.6667, 0.2319], ["Ga", 0.8333, 0.1667, 0.2319], ["N", 0.1667, 0.6667, 0.2462], ["N", 0.3333, 1.0, 0.2462], ["N", 0.1667, 0.1667, 0.2462], ["N", 0.3333, 0.5, 0.2462], ["N", 0.5, 0.8333, 0.2462], ["N", 0.5, 0.3333, 0.2462], ["N", 0.6667, 0.6667, 0.2462], ["N", 0.8333, 1.0, 0.2462], ["N", 0.6667, 0.1667, 0.2462], ["N", 0.8333, 0.5, 0.2462], ["N", 0.0, 0.8333, 0.2462], ["N", 1.0, 0.3333, 0.2462], ["H", 0.3333, 1.0, 0.269], ["H", 0.1667, 0.1667, 0.269], ["H", 0.3333, 0.5, 0.269], ["H", 0.5, 0.8333, 0.269], ["H", 0.6667, 0.6667, 0.269], ["H", 0.6667, 0.1667, 0.269], ["H", 0.8333, 0.5, 0.269], ["H", 0.0, 0.8333, 0.269], ["H", 1.0, 0.3333, 0.269], ["O", 0.7716, 0.9469, 0.7221], ["O", 0.4923, 0.5491, 0.7948], ["Zr", 0.5129, 0.4011, 0.6989], ["O", 0.5402, 0.125, 0.8016], ["Zr", 0.4964, 0.8174, 0.934], ["O", 0.6414, 0.5935, 0.7145], ["O", 0.9207, 0.8239, 0.8383], ["Zr", 0.8405, 0.4935, 0.7636], ["O", 0.6598, 0.3554, 0.6684], ["O", 0.2325, 0.1089, 0.8949], ["Zr", 0.3711, 0.4781, 0.9398], ["O", 0.9687, 0.9962, 0.7706], ["O", 0.431, 0.3911, 0.9048], ["O", 0.3281, 0.377, 0.7192], ["Zr", 0.3444, 0.9586, 0.8103], ["O", 0.8493, 0.6773, 0.7835], ["O", 0.0398, 0.5571, 0.9048], ["O", 0.2013, 0.8479, 0.7197], ["O", 0.942, 0.5102, 0.803], ["Mg", 0.8268, 0.8401, 0.7984], ["Zr", 0.2913, 0.7595, 0.7461], ["O", 0.3359, 0.6363, 0.8522], ["O", 0.8558, 0.8639, 0.8986], ["O", 0.5141, 0.9953, 0.9591], ["Zr", 0.6773, 0.0504, 0.814], ["O", 0.8276, 0.3202, 0.9091], ["Zr", 0.0017, 0.7101, 0.8149], ["O", 0.6798, 0.8557, 0.9576], ["O", 0.1149, 0.2832, 0.7749], ["Zr", 0.8964, 0.1385, 0.7548], ["O", 0.495, 0.6559, 0.9113], ["O", 0.8572, 0.6609, 0.9596], ["O", 0.8954, 0.1654, 0.8071], ["O", 0.6891, 0.0666, 0.7681], ["Zr", 0.5529, 0.1355, 0.7544], ["O", 0.7572, 0.5189, 0.898], ["Zr", 0.0402, 0.3673, 0.9244], ["O", 0.4877, 0.9136, 0.8373], ["O", 0.1681, 0.3471, 0.6677], ["Zr", 0.4335, 0.2437, 0.8792], ["O", 0.4708, 0.9404, 0.7233], ["O", 0.861, 0.6957, 0.6683], ["O", 0.2429, 0.5326, 0.7953], ["Zr", 0.7928, 0.6913, 0.8733], ["O", 0.8989, 0.5928, 0.8521], ["Mg", 0.5494, 0.0066, 0.8767], ["O", 0.1902, 0.0695, 0.7224], ["O", 0.6403, 0.3612, 0.7712], ["Zr", 0.5146, 0.3851, 0.811], ["O", 0.9673, 0.1747, 0.9035], ["Zr", 0.8608, 0.5197, 0.9356], ["Zr", 0.6501, 0.9976, 0.6956], ["Zr", 0.6614, 0.1676, 0.9354], ["O", 0.9911, 0.0106, 0.6691], ["O", 0.5411, 0.1612, 0.8993], ["O", 0.1423, 0.9511, 0.8034], ["Zr", 0.3161, 0.4359, 0.7664], ["O", 0.9946, 0.4711, 0.9592], ["O", 0.6083, 0.6351, 0.8551], ["Mg", 0.9444, 0.1835, 0.8585], ["O", 0.9852, 0.3799, 0.8484], ["O", 0.392, 0.8125, 0.7868], ["Zr", 0.1289, 0.1697, 0.6937], ["O", 0.9812, 0.5049, 0.6665], ["O", 0.8366, 0.164, 0.9564], ["O", 0.4913, 0.0104, 0.6676], ["O", 0.8608, 0.504, 0.7184], ["O", 0.3164, 0.1666, 0.669], ["Zr", 0.03, 0.3866, 0.8029], ["O", 0.1467, 0.6012, 0.7144], ["Zr", 0.8089, 0.3833, 0.8661], ["O", 0.3386, 0.0821, 0.8456], ["O", 0.0757, 0.1213, 0.8431], ["O", 0.5173, 0.4884, 0.9638], ["O", 0.7358, 0.1543, 0.8546], ["O", 0.3444, 0.2742, 0.7872], ["O", 0.1734, 0.8462, 0.6661], ["O", 0.9128, 0.3453, 0.7634], ["Zr", 0.4097, 0.5266, 0.8741], ["O", 0.1873, 0.7919, 0.8394], ["Mg", 0.1268, 0.1374, 0.8], ["O", 0.4702, 0.4779, 0.665], ["Zr", 0.1646, 0.9859, 0.9349], ["O", 0.1144, 0.7343, 0.7705], ["O", 0.6711, 0.8465, 0.6692], ["Zr", 0.1296, 0.9871, 0.8578], ["O", 0.1723, 0.8399, 0.9576], ["Zr", 0.2631, 0.5216, 0.6968], ["O", 0.3442, 0.6619, 0.6669], ["O", 0.0118, 0.2206, 0.7181], ["Zr", 0.4512, 0.711, 0.8148], ["Zr", 0.8126, 0.3425, 0.6891], ["O", 0.1088, 0.8405, 0.8931], ["O", 0.3611, 0.6542, 0.9603], ["Zr", 0.0308, 0.6911, 0.6946], ["Zr", 0.8452, 0.9958, 0.9279], ["O", 0.6186, 0.344, 0.8469], ["O", 0.6625, 0.9937, 0.9107], ["O", 0.9494, 0.7932, 0.7225], ["O", 0.1714, 0.351, 0.9579], ["O", 0.484, 0.2064, 0.7176], ["O", 0.2252, 0.4586, 0.9026], ["O", 0.3897, 0.3638, 0.8467], ["O", 0.7956, 0.166, 0.6668], ["O", 0.3769, 0.8388, 0.9005], ["Zr", 0.3419, 0.0219, 0.6951], ["Zr", 0.1065, 0.9171, 0.754], ["O", 0.7186, 0.1851, 0.7195], ["O", 0.0021, 0.9985, 0.956], ["O", 0.3587, 0.6131, 0.7385], ["O", 0.6642, 0.8556, 0.8093], ["Zr", 0.7817, 0.7819, 0.6996], ["Zr", 0.1911, 0.7171, 0.8821], ["O", 0.6945, 0.3411, 0.9586], ["O", 0.3384, 0.9997, 0.7643], ["O", 0.3112, 0.1402, 0.9578]]}, "structure_after_r2scan": {"lattice_angstrom": [[9.567, 5.524, 0.0], [-9.567, 5.524, 0.0], [0.0, 0.0, 44.791]], "sites_fractional": [["Ga", 0.9982, 0.503, 0.625], ["Ga", 0.1661, 0.8378, 0.6253], ["Ga", 0.9971, 0.0015, 0.6277], ["Ga", 0.166, 0.3387, 0.6263], ["Ga", 0.3349, 0.6714, 0.626], ["Ga", 0.3301, 0.17, 0.6272], ["Ga", 0.494, 0.5012, 0.6257], ["Ga", 0.6645, 0.8349, 0.6275], ["Ga", 0.4978, 0.0045, 0.6262], ["Ga", 0.6622, 0.338, 0.626], ["Ga", 0.8349, 0.671, 0.6272], ["Ga", 0.8286, 0.1663, 0.6258], ["N", 0.1664, 0.6695, 0.612], ["N", 0.3324, 0.0051, 0.6119], ["N", 0.1641, 0.1698, 0.6128], ["N", 0.3303, 0.5033, 0.6111], ["N", 0.5012, 0.8387, 0.6123], ["N", 0.496, 0.3347, 0.612], ["N", 0.6654, 0.6683, 0.6133], ["N", 0.8309, 0.0009, 0.6125], ["N", 0.664, 0.1717, 0.6119], ["N", 0.8303, 0.5033, 0.6119], ["N", 0.9988, 0.8373, 0.6119], ["N", 0.9968, 0.3341, 0.6124], ["Ga", 0.1671, 0.6672, 0.5684], ["Ga", 0.3335, 0.0011, 0.5685], ["Ga", 0.1663, 0.1668, 0.569], ["Ga", 0.3328, 0.5002, 0.5681], ["Ga", 0.5006, 0.8342, 0.5687], ["Ga", 0.4993, 0.3331, 0.5685], ["Ga", 0.6669, 0.6671, 0.5691], ["Ga", 0.8332, 0.9999, 0.5688], ["Ga", 0.6662, 0.1674, 0.5685], ["Ga", 0.8326, 0.5006, 0.5684], ["Ga", 0.9997, 0.8341, 0.5686], ["Ga", 0.9998, 0.3332, 0.5686], ["N", 0.0, 0.5, 0.5541], ["N", 0.1667, 0.8333, 0.5541], ["N", 0.0, 0.0, 0.5541], ["N", 0.1667, 0.3333, 0.5541], ["N", 0.3333, 0.6667, 0.5541], ["N", 0.3333, 0.1667, 0.5541], ["N", 0.5, 0.5, 0.5541], ["N", 0.6667, 0.8333, 0.5541], ["N", 0.5, 0.0, 0.5541], ["N", 0.6667, 0.3333, 0.5541], ["N", 0.8333, 0.6667, 0.5541], ["N", 0.8333, 0.1667, 0.5541], ["Ga", 0.0, 0.5, 0.5104], ["Ga", 0.1667, 0.8333, 0.5104], ["Ga", 0.0, 0.0, 0.5104], ["Ga", 0.1667, 0.3333, 0.5104], ["Ga", 0.3333, 0.6667, 0.5104], ["Ga", 0.3333, 0.1667, 0.5104], ["Ga", 0.5, 0.5, 0.5104], ["Ga", 0.6667, 0.8333, 0.5104], ["Ga", 0.5, 0.0, 0.5104], ["Ga", 0.6667, 0.3333, 0.5104], ["Ga", 0.8333, 0.6667, 0.5104], ["Ga", 0.8333, 0.1667, 0.5104], ["N", 0.1667, 0.6667, 0.4962], ["N", 0.3333, 1.0, 0.4962], ["N", 0.1667, 0.1667, 0.4962], ["N", 0.3333, 0.5, 0.4962], ["N", 0.5, 0.8333, 0.4962], ["N", 0.5, 0.3333, 0.4962], ["N", 0.6667, 0.6667, 0.4962], ["N", 0.8333, 1.0, 0.4962], ["N", 0.6667, 0.1667, 0.4962], ["N", 0.8333, 0.5, 0.4962], ["N", 0.0, 0.8333, 0.4962], ["N", 1.0, 0.3333, 0.4962], ["Ga", 0.1667, 0.6667, 0.4525], ["Ga", 0.3333, 1.0, 0.4525], ["Ga", 0.1667, 0.1667, 0.4525], ["Ga", 0.3333, 0.5, 0.4525], ["Ga", 0.5, 0.8333, 0.4525], ["Ga", 0.5, 0.3333, 0.4525], ["Ga", 0.6667, 0.6667, 0.4525], ["Ga", 0.8333, 1.0, 0.4525], ["Ga", 0.6667, 0.1667, 0.4525], ["Ga", 0.8333, 0.5, 0.4525], ["Ga", 0.0, 0.8333, 0.4525], ["Ga", 1.0, 0.3333, 0.4525], ["N", 0.0, 0.5, 0.4382], ["N", 0.1667, 0.8333, 0.4382], ["N", 0.0, 0.0, 0.4382], ["N", 0.1667, 0.3333, 0.4382], ["N", 0.3333, 0.6667, 0.4382], ["N", 0.3333, 0.1667, 0.4382], ["N", 0.5, 0.5, 0.4382], ["N", 0.6667, 0.8333, 0.4382], ["N", 0.5, 0.0, 0.4382], ["N", 0.6667, 0.3333, 0.4382], ["N", 0.8333, 0.6667, 0.4382], ["N", 0.8333, 0.1667, 0.4382], ["Ga", 0.0, 0.5, 0.3945], ["Ga", 0.1667, 0.8333, 0.3945], ["Ga", 0.0, 0.0, 0.3945], ["Ga", 0.1667, 0.3333, 0.3945], ["Ga", 0.3333, 0.6667, 0.3945], ["Ga", 0.3333, 0.1667, 0.3945], ["Ga", 0.5, 0.5, 0.3945], ["Ga", 0.6667, 0.8333, 0.3945], ["Ga", 0.5, 0.0, 0.3945], ["Ga", 0.6667, 0.3333, 0.3945], ["Ga", 0.8333, 0.6667, 0.3945], ["Ga", 0.8333, 0.1667, 0.3945], ["N", 0.1667, 0.6667, 0.3802], ["N", 0.3333, 1.0, 0.3802], ["N", 0.1667, 0.1667, 0.3802], ["N", 0.3333, 0.5, 0.3802], ["N", 0.5, 0.8333, 0.3802], ["N", 0.5, 0.3333, 0.3802], ["N", 0.6667, 0.6667, 0.3802], ["N", 0.8333, 1.0, 0.3802], ["N", 0.6667, 0.1667, 0.3802], ["N", 0.8333, 0.5, 0.3802], ["N", 0.0, 0.8333, 0.3802], ["N", 1.0, 0.3333, 0.3802], ["H", 0.3333, 1.0, 0.3574], ["H", 0.1667, 0.1667, 0.3574], ["H", 0.3333, 0.5, 0.3574], ["H", 0.5, 0.8333, 0.3574], ["H", 0.6667, 0.6667, 0.3574], ["H", 0.6667, 0.1667, 0.3574], ["H", 0.8333, 0.5, 0.3574], ["H", 0.0, 0.8333, 0.3574], ["H", 1.0, 0.3333, 0.3574], ["Ga", 0.0013, 0.4937, 0.0004], ["Ga", 0.169, 0.8302, 0.9987], ["Ga", 0.0022, 0.9976, 0.9991], ["Ga", 0.1663, 0.3301, 0.0001], ["Ga", 0.3351, 0.6607, 0.0012], ["Ga", 0.3339, 0.1622, 0.9986], ["Ga", 0.5063, 0.4969, 0.0035], ["Ga", 0.6697, 0.8315, 0.9992], ["Ga", 0.5, 0.9959, 0.0007], ["Ga", 0.6695, 0.3331, 0.0004], ["Ga", 0.8376, 0.6663, 0.9998], ["Ga", 0.8359, 0.1641, 0.9986], ["N", 0.168, 0.663, 0.0135], ["N", 0.3347, 0.9966, 0.0142], ["N", 0.1676, 0.1643, 0.0136], ["N", 0.3342, 0.4945, 0.0153], ["N", 0.5023, 0.83, 0.0143], ["N", 0.5008, 0.3251, 0.0149], ["N", 0.6726, 0.6686, 0.0146], ["N", 0.8362, 0.9985, 0.0134], ["N", 0.6693, 0.1643, 0.0136], ["N", 0.8361, 0.4981, 0.0147], ["N", 0.0039, 0.8334, 0.014], ["N", 0.0002, 0.3277, 0.0146], ["Ga", 0.1667, 0.6667, 0.0575], ["Ga", 0.3333, 0.9997, 0.0575], ["Ga", 0.1668, 0.1663, 0.0574], ["Ga", 0.3328, 0.499, 0.0584], ["Ga", 0.5007, 0.8332, 0.0579], ["Ga", 0.4997, 0.331, 0.0582], ["Ga", 0.6684, 0.6681, 0.0581], ["Ga", 0.8341, 0.0001, 0.0573], ["Ga", 0.6674, 0.1665, 0.0575], ["Ga", 0.8336, 0.5, 0.0579], ["Ga", 0.0007, 0.8337, 0.0575], ["Ga", 0.9998, 0.3323, 0.0579], ["N", 0.0, 0.5, 0.0723], ["N", 0.1667, 0.8333, 0.0723], ["N", 0.0, 0.0, 0.0723], ["N", 0.1667, 0.3333, 0.0723], ["N", 0.3333, 0.6667, 0.0723], ["N", 0.3333, 0.1667, 0.0723], ["N", 0.5, 0.5, 0.0723], ["N", 0.6667, 0.8333, 0.0723], ["N", 0.5, 0.0, 0.0723], ["N", 0.6667, 0.3333, 0.0723], ["N", 0.8333, 0.6667, 0.0723], ["N", 0.8333, 0.1667, 0.0723], ["Ga", 0.0, 0.5, 0.116], ["Ga", 0.1667, 0.8333, 0.116], ["Ga", 0.0, 0.0, 0.116], ["Ga", 0.1667, 0.3333, 0.116], ["Ga", 0.3333, 0.6667, 0.116], ["Ga", 0.3333, 0.1667, 0.116], ["Ga", 0.5, 0.5, 0.116], ["Ga", 0.6667, 0.8333, 0.116], ["Ga", 0.5, 0.0, 0.116], ["Ga", 0.6667, 0.3333, 0.116], ["Ga", 0.8333, 0.6667, 0.116], ["Ga", 0.8333, 0.1667, 0.116], ["N", 0.1667, 0.6667, 0.1303], ["N", 0.3333, 1.0, 0.1303], ["N", 0.1667, 0.1667, 0.1303], ["N", 0.3333, 0.5, 0.1303], ["N", 0.5, 0.8333, 0.1303], ["N", 0.5, 0.3333, 0.1303], ["N", 0.6667, 0.6667, 0.1303], ["N", 0.8333, 1.0, 0.1303], ["N", 0.6667, 0.1667, 0.1303], ["N", 0.8333, 0.5, 0.1303], ["N", 0.0, 0.8333, 0.1303], ["N", 1.0, 0.3333, 0.1303], ["Ga", 0.1667, 0.6667, 0.174], ["Ga", 0.3333, 1.0, 0.174], ["Ga", 0.1667, 0.1667, 0.174], ["Ga", 0.3333, 0.5, 0.174], ["Ga", 0.5, 0.8333, 0.174], ["Ga", 0.5, 0.3333, 0.174], ["Ga", 0.6667, 0.6667, 0.174], ["Ga", 0.8333, 1.0, 0.174], ["Ga", 0.6667, 0.1667, 0.174], ["Ga", 0.8333, 0.5, 0.174], ["Ga", 0.0, 0.8333, 0.174], ["Ga", 1.0, 0.3333, 0.174], ["N", 0.0, 0.5, 0.1882], ["N", 0.1667, 0.8333, 0.1882], ["N", 0.0, 0.0, 0.1882], ["N", 0.1667, 0.3333, 0.1882], ["N", 0.3333, 0.6667, 0.1882], ["N", 0.3333, 0.1667, 0.1882], ["N", 0.5, 0.5, 0.1882], ["N", 0.6667, 0.8333, 0.1882], ["N", 0.5, 0.0, 0.1882], ["N", 0.6667, 0.3333, 0.1882], ["N", 0.8333, 0.6667, 0.1882], ["N", 0.8333, 0.1667, 0.1882], ["Ga", 0.0, 0.5, 0.2319], ["Ga", 0.1667, 0.8333, 0.2319], ["Ga", 0.0, 0.0, 0.2319], ["Ga", 0.1667, 0.3333, 0.2319], ["Ga", 0.3333, 0.6667, 0.2319], ["Ga", 0.3333, 0.1667, 0.2319], ["Ga", 0.5, 0.5, 0.2319], ["Ga", 0.6667, 0.8333, 0.2319], ["Ga", 0.5, 0.0, 0.2319], ["Ga", 0.6667, 0.3333, 0.2319], ["Ga", 0.8333, 0.6667, 0.2319], ["Ga", 0.8333, 0.1667, 0.2319], ["N", 0.1667, 0.6667, 0.2462], ["N", 0.3333, 1.0, 0.2462], ["N", 0.1667, 0.1667, 0.2462], ["N", 0.3333, 0.5, 0.2462], ["N", 0.5, 0.8333, 0.2462], ["N", 0.5, 0.3333, 0.2462], ["N", 0.6667, 0.6667, 0.2462], ["N", 0.8333, 1.0, 0.2462], ["N", 0.6667, 0.1667, 0.2462], ["N", 0.8333, 0.5, 0.2462], ["N", 0.0, 0.8333, 0.2462], ["N", 1.0, 0.3333, 0.2462], ["H", 0.3333, 1.0, 0.269], ["H", 0.1667, 0.1667, 0.269], ["H", 0.3333, 0.5, 0.269], ["H", 0.5, 0.8333, 0.269], ["H", 0.6667, 0.6667, 0.269], ["H", 0.6667, 0.1667, 0.269], ["H", 0.8333, 0.5, 0.269], ["H", 0.0, 0.8333, 0.269], ["H", 1.0, 0.3333, 0.269], ["O", 0.7667, 0.9382, 0.7223], ["O", 0.4925, 0.5434, 0.7946], ["Zr", 0.5103, 0.3918, 0.6986], ["O", 0.5407, 0.1188, 0.8015], ["Zr", 0.4923, 0.8112, 0.9338], ["O", 0.641, 0.5831, 0.7147], ["O", 0.9206, 0.8169, 0.8381], ["Zr", 0.8416, 0.4863, 0.7637], ["O", 0.6598, 0.3533, 0.6687], ["O", 0.234, 0.1014, 0.8948], ["Zr", 0.3693, 0.4713, 0.9396], ["O", 0.9668, 0.9873, 0.7708], ["O", 0.4304, 0.385, 0.9048], ["O", 0.3264, 0.3691, 0.7191], ["Zr", 0.3448, 0.9537, 0.8099], ["O", 0.8456, 0.6662, 0.7841], ["O", 0.0416, 0.5516, 0.9059], ["O", 0.1998, 0.8416, 0.7196], ["O", 0.9441, 0.5042, 0.803], ["Mg", 0.823, 0.8292, 0.7983], ["Zr", 0.2912, 0.7532, 0.7457], ["O", 0.3363, 0.63, 0.8521], ["O", 0.8553, 0.8578, 0.8988], ["O", 0.5132, 0.9919, 0.959], ["Zr", 0.6764, 0.0429, 0.8139], ["O", 0.8277, 0.3149, 0.909], ["Zr", 0.0016, 0.7027, 0.8148], ["O", 0.6769, 0.8503, 0.9577], ["O", 0.1141, 0.2751, 0.7752], ["Zr", 0.8953, 0.1284, 0.7552], ["O", 0.4907, 0.6498, 0.9114], ["O", 0.857, 0.6552, 0.9597], ["O", 0.8942, 0.1568, 0.8072], ["O", 0.6882, 0.0595, 0.7679], ["Zr", 0.553, 0.1305, 0.7545], ["O", 0.7583, 0.5124, 0.8979], ["Zr", 0.0396, 0.3612, 0.9244], ["O", 0.4856, 0.9062, 0.8369], ["O", 0.1683, 0.3476, 0.668], ["Zr", 0.4328, 0.2382, 0.8787], ["O", 0.4692, 0.9349, 0.723], ["O", 0.8609, 0.6931, 0.6684], ["O", 0.2421, 0.5251, 0.7951], ["Zr", 0.7957, 0.6858, 0.8734], ["O", 0.9046, 0.5873, 0.8526], ["Mg", 0.5469, 0.9994, 0.8763], ["O", 0.1889, 0.0619, 0.7219], ["O", 0.6409, 0.3544, 0.7713], ["Zr", 0.5167, 0.3808, 0.8104], ["O", 0.9649, 0.1676, 0.9038], ["Zr", 0.8595, 0.5131, 0.9357], ["Zr", 0.6498, 0.9933, 0.6955], ["Zr", 0.6607, 0.1621, 0.9349], ["O", 0.9967, 0.0125, 0.6688], ["O", 0.5425, 0.1573, 0.8988], ["O", 0.1426, 0.9456, 0.8033], ["Zr", 0.3154, 0.429, 0.7664], ["O", 0.991, 0.4638, 0.9597], ["O", 0.6102, 0.6278, 0.856], ["Mg", 0.9439, 0.1757, 0.8586], ["O", 0.9839, 0.3718, 0.8483], ["O", 0.388, 0.8052, 0.7866], ["Zr", 0.1316, 0.1689, 0.694], ["O", 0.9789, 0.5021, 0.6662], ["O", 0.8351, 0.1582, 0.9564], ["O", 0.4922, 0.0085, 0.6676], ["O", 0.8661, 0.4996, 0.7186], ["O", 0.3222, 0.1682, 0.6693], ["Zr", 0.0295, 0.3781, 0.8028], ["O", 0.1531, 0.5984, 0.7129], ["Zr", 0.8074, 0.3752, 0.8658], ["O", 0.34, 0.077, 0.8453], ["O", 0.0769, 0.1143, 0.8435], ["O", 0.5161, 0.4845, 0.9638], ["O", 0.7335, 0.1464, 0.8546], ["O", 0.3447, 0.2686, 0.7873], ["O", 0.1738, 0.844, 0.6662], ["O", 0.9112, 0.3365, 0.7637], ["Zr", 0.4096, 0.52, 0.874], ["O", 0.1875, 0.7891, 0.8393], ["Mg", 0.1267, 0.1299, 0.8002], ["O", 0.466, 0.4788, 0.6659], ["Zr", 0.163, 0.9827, 0.935], ["O", 0.1122, 0.7279, 0.77], ["O", 0.6728, 0.8432, 0.6693], ["Zr", 0.1305, 0.979, 0.8574], ["O", 0.1733, 0.8389, 0.9579], ["Zr", 0.2756, 0.5236, 0.6958], ["O", 0.3502, 0.6675, 0.6665], ["O", 0.0081, 0.2086, 0.7184], ["Zr", 0.4485, 0.705, 0.8145], ["Zr", 0.813, 0.3385, 0.6891], ["O", 0.1046, 0.8327, 0.8929], ["O", 0.3591, 0.6495, 0.9604], ["Zr", 0.0311, 0.6863, 0.6945], ["Zr", 0.842, 0.9884, 0.928], ["O", 0.6212, 0.341, 0.8463], ["O", 0.6593, 0.9863, 0.9107], ["O", 0.9472, 0.7859, 0.7227], ["O", 0.1705, 0.3473, 0.9583], ["O", 0.4821, 0.2008, 0.718], ["O", 0.2237, 0.4483, 0.9025], ["O", 0.3915, 0.3585, 0.8466], ["O", 0.7966, 0.1633, 0.6668], ["O", 0.3731, 0.8323, 0.9003], ["Zr", 0.3407, 0.0156, 0.6953], ["Zr", 0.106, 0.911, 0.7539], ["O", 0.7155, 0.1802, 0.7192], ["O", 0.9996, 0.9931, 0.9562], ["O", 0.3613, 0.6083, 0.7386], ["O", 0.6624, 0.8482, 0.8094], ["Zr", 0.7791, 0.7738, 0.7001], ["Zr", 0.187, 0.7103, 0.882], ["O", 0.6923, 0.334, 0.9586], ["O", 0.338, 0.9945, 0.7641], ["O", 0.3065, 0.1379, 0.9581]]}, "definitions": "The barrier for holes is the channel's valence edge less the insulator's, and that for electrons is the insulator's conduction edge less the channel's. By our own rule, the glass's valence edge passes over one filled level for every 20 anions, which in oxides usually puts it 0.2 to 0.7 eV under the highest, and with nitrogen can put it further. Its conduction edge passes over up to as many empty levels that are spread over fewer than ten atoms.", "run_times": ["r²SCAN and HSE06 on the channel's crystal (4 atoms): 11 s on 16 vCPUs (Intel Xeon).", "melt, quench and vibrations of the glass with PET-MAD, 6 runs (104 atoms): 2,527 to 2,628 s each on 4 vCPUs (AMD EPYC).", "r²SCAN relaxation of the glass in the DFT code, 6 runs (104 atoms): 164 to 568 s each on 16 vCPUs (AMD EPYC).", "levels of the glass in the DFT code, once with HSE06 and twice with dielectric-dependent PBE0, 6 runs (104 atoms): 197 to 679 s each on 16 vCPUs (AMD EPYC, Intel Xeon).", "melt and quench of the insulator on the channel with PET-MAD, 10 runs (284 atoms): 580 to 3,036 s each on 16 vCPUs (AMD EPYC, Intel Xeon).", "r²SCAN relaxation of the stack in the DFT code, 10 runs (374 atoms): 377 to 968 s each on 16 vCPUs (Intel Xeon)."]}